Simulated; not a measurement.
{"formula": "CaO", "space_group": "Fm-3m", "property": "point defect", "of": {"defect": "Mg on Ca's site"}, "method": {"name": "HSE06 supercell at one k-point, with the atoms held where r²SCAN left them after a search in PBEsol, and corrected for its size", "program": "VASP 6.6.1, with our DFT code for the band gap and the permittivities, and pydefect 0.10.1 for the correction", "known_error": "This sort of defect wasn't checked systematically, but donors' levels deeper than 0.1 eV were 0.3 eV from measured ones on average, and anion vacancies' 0.5 eV; it binds localised holes less deeply than our study in r²SCAN, by up to 2 eV in the widest gaps."}, "notes": ["The remaining notes are on the crystal's structure and ground state.", "The gap in r²SCAN is typically 20 to 30% too narrow, by our tests."], "caution": "Some of these results are doubtful; see the notes after them.", "values": {"stable_charges": null, "transition_levels": null}, "structure": {"cell": {"a": 4.795}, "sites": [["Ca", "4a", 0, 0, 0], ["O", "4b", 0.5, 0.5, 0.5]], "relaxed_in": "r²SCAN", "starting_structure": "a measured one from the Crystallography Open Database"}, "ground_state": {"method": "r²SCAN", "program": "our DFT code", "energy_above_hull_meV_per_atom": 0, "magnetic_order": "none"}, "notes_on_the_results": {"notes": ["Charges from +2 to −2 were calculated, in a supercell of 54 atoms whose images lie 10.2 Å apart. There, at one mean-value k-point, away from Γ, VASP relaxed 14 defect structures with PBEsol, and then, with r²SCAN, the best at each charge that the defect held. A relaxation stops, often at its first step in the second functional, once it is predicted to gain under 4 meV more in the first or 8 meV in the second, and that gain is counted. One that runs out of steps may have up to 50 meV left. The size correction (after Kumagai and Oba) uses a static permittivity of 14.0.", "VASP then ran HSE06 on two of the defect's structures and on the perfect cell, with the atoms held. Those are the states that were stable in r²SCAN or might become so, and the hybrid hasn't tested any other charge. The valence-band top is the perfect cell's highest level, moved by r²SCAN's step from its k-point to the true top, and the gap of 5.3 eV is HSE06's by our DFT code.", "Its levels in HSE06 aren't settled, since the study in r²SCAN, with self-interaction taken out, traps a hole on it, and the hybrid binds it less than that study does, and by under 0.6 eV if at all, on a structure from that study.", "Counting from the valence-band top, the study from r²SCAN's energies, in the same gap, has (+1/0) at 0.33 eV. That study's energy at a charge of +1 isn't plain r²SCAN's, whose self-interaction tends to spread a carrier. The trapped hole's energy is taken from its orbital, as calculated in the same structure without that carrier.", "These further numbers aren't settled. By HSE06's own states, at +1 and 0, (+1/0) lies 0.11 eV inside the valence band, and the charge is 0 throughout the gap.", "An electron that might trap itself beside it wasn't sought. Places off the site weren't searched at a charge of 0, and so small an ion may lie lower at one."]}, "run_times": {"this_property": ["Our DFT code, r²SCAN single point (2 atoms, 7×7×7 k-mesh): 4 s on 4 vCPUs (Intel Xeon).", "Our DFT code, HSE06 single point (2 atoms, 6×6×6 k-mesh): 2 s on 16 vCPUs (Intel Xeon).", "Our DFT code, r²SCAN single point with band energies (2 atoms, 9×9×9 k-mesh, bands at 4 k-points): 4 s on 4 vCPUs (Intel Xeon).", "Our DFT code, r²SCAN DFPT Γ-point phonons, permittivity and Born charges with their ground state (2 atoms, 7×7×7 k-mesh, 7×7×7 k-mesh for the density and further k-points of its own for the field's response): 7 s on 4 vCPUs (Intel Xeon).", "pydefect, finite-size charge corrections, 16 runs: 2 to 4 s each on 4 vCPUs, summing to 39 s.", "Its runs, timed or not, include those on the perfect crystal, and the semilocal search for the defect's structures."]}}